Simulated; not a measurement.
{"formula": "NbRuCuSn", "space_group": "F-43m", "property": "band gap under pressure", "method": {"name": "r²SCAN, from cells of slightly less and more volume with the shape and atoms relaxed, at 0 K", "program": "dft", "known_error": "In our tests of r²SCAN on nine mostly stiff crystals without moments, the gap's dE/d ln V was on average 1.0 eV from the measured one and its dE/dP 7 meV per GPa, though a soft crystal's error per GPa can be many times that."}, "notes": ["The slopes leave out spin–orbit coupling, which can change them.", "The remaining notes are on the crystal's structure and ground state.", "In an intermetallic compound, boride, carbide or silicide of a transition metal, the gap in r²SCAN can be too wide as well as too narrow."], "caution": "Some of these results are doubtful; see the notes after them.", "values": {"gap_slope_with_pressure_meV_per_GPa": -5.8, "gap_slope_with_log_volume_eV": 1.13, "least_direct_gap_slope_with_log_volume_eV": -1.55, "hydrostatic_bulk_modulus_GPa": 194}, "structure": {"cell": {"a": 6.324}, "sites": [["Nb", "4a", 0, 0, 0], ["Ru", "4c", 0.25, 0.25, 0.25], ["Cu", "4d", 0.75, 0.75, 0.75], ["Sn", "4b", 0.5, 0.5, 0.5]], "relaxed_in": "r²SCAN", "starting_structure": "a calculated one from the Open Quantum Materials Database"}, "ground_state": {"method": "r²SCAN", "program": "dft", "energy_above_hull_meV_per_atom": 105, "band_gap_eV": 0.2, "band_gap_with_spin_orbit_eV": 0.2, "magnetic_order": "none"}, "notes_on_the_results": {"notes": ["With 1% less and more volume (steps of 0.01 in ln V), and the shape and atoms relaxed, the pressure changes by +1.98 and −1.89 GPa, which is a bulk modulus of 194 GPa.", "The r²SCAN gap changes by −12 meV when squeezed and by +11 meV when stretched, so dE/d ln V is 1.13 eV and dE/dP is −5.8 meV per GPa.", "The least direct gap changes by +16 meV when squeezed and by −15 meV when stretched, so its dE/d ln V is −1.55 eV and its dE/dP is 8.0 meV per GPa.", "In this method a strain lowers the structure's energy, so it is mechanically unstable, and these results are for it with its symmetry kept."]}, "run_times": {"this_property": ["r²SCAN relaxation in a fixed cell, 3 runs (4 atoms, 9×9×9 k-mesh, 1 step): 5 to 9 s each on 4 vCPUs, summing to 19 s.", "r²SCAN single point with band energies, 2 runs (4 atoms, 7×7×7 k-mesh, bands at 74 k-points): 5 s each on 4 vCPUs (AMD EPYC).", "Together these used 1.9 vCPU-minutes."]}}